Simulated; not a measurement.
{"formula": "SrPtSi", "space_group": "P2_13", "property": "phonon-limited electrical resistivity", "method": {"name": "Harmonic phonons and their coupling to the electrons by linear response in r²SCAN, without spin–orbit coupling, and then the Boltzmann equation, whose result our own script scales to the converged plasma energy", "program": "dft", "known_error": "In our tests it gave 0.35 to 1.6 times the measured resistivities of 37 compounds, and typically 0.85 times."}, "notes": ["The mesh of phonons stands for a supercell 11 Å wide. The electrons' smearing of 0.4 eV, with which the phonons were calculated, can hide a weak charge-density wave. For the sums over the Fermi surface, the phonons and their coupling were interpolated onto a much denser mesh.", "The wire is a square one along an edge of the cubic cell, whose walls scatter every electron diffusely. Wires in other directions may differ: in our two tests on cubic metals, they gave up to 7% more in NiAl, and about twice as much in ReO₃.", "Spin–orbit coupling is left out, which may matter with Pt.", "In our tests on 20 superconductors, λ in r²SCAN was typically 1.5 times the value inferred from experiment."], "caution": "Some of these results are doubtful; see the notes after them.", "structure": {"cell": {"a": 6.51}, "sites": [["Sr", "4a", 0.1184, 0.1184, 0.1184], ["Pt", "4a", 0.8385, 0.8385, 0.8385], ["Si", "4a", 0.409, 0.409, 0.409]], "relaxed_in": "r²SCAN", "starting_structure": "a calculated one from the Materials Project"}, "values": {"resistivity_300K_microohm_cm": 23, "resistivity_rise_300K_percent_per_K": 0.38, "resistivity_77K_microohm_cm": 3.6, "resistivity_of_8nm_wire_along_best_of_three_axes_300K_microohm_cm": 59, "current_weighted_mean_free_path_300K_nm": 18, "drude_lifetime_300K_fs": 28, "electronic_thermal_conductivity_by_wiedemann_franz_300K_W_per_m_K": 32, "plasma_energy_eV": 2.7, "root_mean_square_fermi_speed_1e6_m_per_s": 0.62, "states_of_both_spins_at_fermi_level_per_eV_per_atom": 0.17, "electron_phonon_coupling_lambda": 0.16, "transport_electron_phonon_coupling": 0.16, "phonon_energy_below_which_half_of_the_transport_coupling_lies_meV": 14, "phonon_energy_below_which_half_of_the_resistivity_at_77K_lies_meV": 9.5}, "ground_state": {"method": "r²SCAN", "program": "dft", "energy_above_hull_meV_per_atom": 0, "magnetic_order": "none"}, "notes_on_the_results": {"notes": ["In μΩ cm, the resistivity is 1207 times the transport coupling, λ_tr, over the square of the plasma energy in eV, times 0.93 for how fully 300 K excites the phonons, and times 1.00 for the rest: the current favours the states that scatter least, and the bands change within kT of the Fermi level. The rise with temperature and the value at 77 K are by Ziman's formula, which at 77 K lay 10 to 80% above the full Boltzmann equation in our tests.", "The mean free path isn't scaled to the converged plasma energy, and its convergence with the mesh for the Fermi surface wasn't checked. With an eighth of the points on the mesh for the Fermi surface, the resistivity comes out within 1%, and the wire's differs by under 1%. The full mesh's density of states is within 3% of the converged one. The phonons' own mesh wasn't refined. At q = (0.5, 0, 0) and q = (0.5, 0.5, 0.5) in the reciprocal axes of the cell that is given, where a distortion would double the primitive cell, the phonons are merely interpolated, so an instability there could be missed."]}, "run_times": {"this_property": ["r²SCAN single point, 2 runs (12 atoms): 5 s (32 k-points) and 23 s (432 k-points) on 4 vCPUs (AMD EPYC).", "r²SCAN relaxation (12 atoms, 128 k-points, 2 steps): 31 s on 4 vCPUs (Intel Xeon).", "r²SCAN DFPT electron–phonon coupling with its ground state, Boltzmann resistivity and Eliashberg equations (12 atoms, 108 k-points, 4-point q-mesh, 2,048-point fine k- and q-mesh): 36 min on 16 vCPUs (AMD EPYC).", "Together these used 9.6 vCPU-hours."]}}